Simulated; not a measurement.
{"series": "Monolayers with Al on the site of a cation", "what_changes": "the host", "about": "These values are gathered from the members' own records, and the series may have further members that aren't given here. A pair of members is compared in the methods that have both. The methods disagree on it if two put it in opposite orders, each by more than any stated margin, and it's otherwise too close to tell if one is within that margin. Signs are counted likewise. A percentage is null where the mean size is within the margin. Agreement between methods doesn't show that they're right.", "quantities": [{"quantity": "the neutral defect's formation energy, with every element from its own phase, in eV", "methods_and_checks": ["Plane-wave DFT, of single defects or pairs in free-standing monolayers, in cells of 72 to 252 sites at Γ, with no spin–orbit coupling. Each charge's lowest shape and spin was searched for, and charged cells are corrected to a lone defect. HSE06, r²SCAN+rVV10 and rev-vdW-DF2 are relaxed on their own lattices. The screened hybrid, whose exact exchange follows the sheet's screening, is a single point on HSE06's structure. X_Y is X on a site of Y, v a vacancy, ad an adatom and i an interstitial. The levels missed their lab check, by about 15% of the gap against 12 that were measured on substrates, and ordered those no better than chance. HSE06's type of doping was right in 24 of 26 cases. No formation energy was checked against a measurement."], "members": [{"member": "Al_Mo in MoS₂", "HSE06": 3.44, "r²SCAN+rVV10": 3.18, "rev-vdW-DF2": 3.29}, {"member": "Al_W in WS₂", "HSE06": 3.28, "r²SCAN+rVV10": 3.0, "rev-vdW-DF2": 3.1}, {"member": "Al_W in WSe₂", "HSE06": 2.59, "r²SCAN+rVV10": 2.35, "rev-vdW-DF2": 2.46}, {"member": "Al_Mo in MoSe₂", "HSE06": 2.87, "r²SCAN+rVV10": 2.69, "rev-vdW-DF2": 2.8}, {"member": "Al_Mo in MoTe₂", "HSE06": 2.24, "r²SCAN+rVV10": 2.16, "rev-vdW-DF2": 2.26}, {"member": "Al_B in h-BN", "note": "The defect bends or strains the whole cell, so its energies depend on the cell's size, and a substrate would change them.", "HSE06": 2.73, "r²SCAN+rVV10": 2.61, "rev-vdW-DF2": 2.54}, {"member": "Al_In in InSe", "HSE06": -0.44, "r²SCAN+rVV10": -0.4, "rev-vdW-DF2": -0.56}, {"member": "Al_Hf in HfS₂", "note": "The defect overlaps its images, so this value depends on the cell's size. In r²SCAN+rVV10 it moves by +0.21 eV from Γ to the zone's boundary. In r²SCAN+rVV10 and rev-vdW-DF2 a carrier spreads over the cell, unlike in HSE06. At the charge 0, r²SCAN+rVV10 has another shape or spin than HSE06, and rev-vdW-DF2 starts from that.", "HSE06": 3.89, "r²SCAN+rVV10": 3.55, "rev-vdW-DF2": 3.05}, {"member": "Al_Zr in ZrS₂", "note": "The defect overlaps its images, so this value depends on the cell's size. In r²SCAN+rVV10 it moves by +0.20 eV from Γ to the zone's boundary. In r²SCAN+rVV10 and rev-vdW-DF2 a carrier spreads over the cell, unlike in HSE06. At the charge 0, r²SCAN+rVV10 has another shape or spin than HSE06, and rev-vdW-DF2 starts from that.", "HSE06": 3.9, "r²SCAN+rVV10": 3.73, "rev-vdW-DF2": 3.21}, {"member": "Al_Hf in HfSe₂", "note": "A carrier spreads over the cell, so this value depends on the cell's size. In r²SCAN+rVV10 it moves by +0.27 eV from Γ to the zone's boundary.", "HSE06": 3.12, "r²SCAN+rVV10": 2.86, "rev-vdW-DF2": 2.35}, {"member": "Al_Zr in ZrSe₂", "note": "A carrier spreads over the cell, so this value depends on the cell's size. In r²SCAN+rVV10 it moves by +0.26 eV from Γ to the zone's boundary.", "HSE06": 3.29, "r²SCAN+rVV10": 3.1, "rev-vdW-DF2": 2.56}, {"member": "Al_Pt in PtSe₂", "note": "Its reservoir is a metal that HSE06 suits poorly. The defect overlaps its images, so this value depends on the cell's size. In r²SCAN+rVV10 it moves by +0.14 eV from Γ to the zone's boundary.", "HSE06": -0.24, "r²SCAN+rVV10": -0.64, "rev-vdW-DF2": -0.66}, {"member": "Al_Pt in PtS₂", "note": "Its reservoir is a metal that HSE06 suits poorly.", "HSE06": -0.57, "r²SCAN+rVV10": -0.91, "rev-vdW-DF2": -0.93}, {"member": "Al_Sn in SnS₂", "note": "In rev-vdW-DF2 a carrier spreads over the cell, unlike in HSE06.", "HSE06": -0.27, "r²SCAN+rVV10": -0.17, "rev-vdW-DF2": -0.36}, {"member": "Al_Sn in SnSe₂", "note": "In r²SCAN+rVV10 and rev-vdW-DF2 a carrier spreads over the cell, unlike in HSE06.", "HSE06": -0.12, "r²SCAN+rVV10": -0.18, "rev-vdW-DF2": -0.36}, {"member": "Al_Pd in PdSe₂", "note": "Its reservoir is a metal that HSE06 suits poorly. At the charge 0, r²SCAN+rVV10 has another shape or spin than HSE06, and rev-vdW-DF2 starts from that.", "HSE06": 1.14, "r²SCAN+rVV10": 0.63, "rev-vdW-DF2": 0.61}, {"member": "Al_Ga in GaS", "HSE06": -0.55, "r²SCAN+rVV10": -0.56, "rev-vdW-DF2": -0.64}, {"member": "Al_Ga in GaTe", "HSE06": -0.13, "r²SCAN+rVV10": -0.11, "rev-vdW-DF2": -0.18}, {"member": "Al_Si in MoSi₂N₄", "note": "A carrier spreads over the cell, so this value depends on the cell's size. In r²SCAN+rVV10 it moves by +0.11 eV from Γ to the zone's boundary.", "HSE06": 0.62, "r²SCAN+rVV10": 0.26, "rev-vdW-DF2": 0.14}, {"member": "Al_Si in WSi₂N₄", "note": "A carrier spreads over the cell, so this value depends on the cell's size. In r²SCAN+rVV10 it moves by +0.13 eV from Γ to the zone's boundary.", "HSE06": 0.3, "r²SCAN+rVV10": -0.01, "rev-vdW-DF2": -0.11}, {"member": "Al_Sn in SnO", "HSE06": -1.49, "r²SCAN+rVV10": -1.34, "rev-vdW-DF2": -1.33}, {"member": "Al_Sn in SnS", "HSE06": -0.48, "r²SCAN+rVV10": -0.36, "rev-vdW-DF2": -0.21}, {"member": "Al_Sn in SnSe", "HSE06": -0.15, "r²SCAN+rVV10": -0.09, "rev-vdW-DF2": 0.07}, {"member": "Al_Ge in GeS", "HSE06": -0.72, "r²SCAN+rVV10": -0.7, "rev-vdW-DF2": -0.56}, {"member": "Al_Ge in GeSe", "HSE06": -0.6, "r²SCAN+rVV10": -0.59, "rev-vdW-DF2": -0.27}, {"member": "Al_Mo in MoSSe", "HSE06": 3.05, "r²SCAN+rVV10": 2.83, "rev-vdW-DF2": 2.93}, {"member": "Al_W in WTe₂", "HSE06": 1.74, "r²SCAN+rVV10": 1.57, "rev-vdW-DF2": 1.69}], "agreement": {"margin": 0.1, "all methods": {"on_each_member's_sign": {"agree": 25, "disagree": 1, "too_close_to_tell": 1}, "on_each_pair's_order": {"agree": 299, "disagree": 14, "too_close_to_tell": 38}}, "r²SCAN+rVV10 against HSE06": {"on_each_member's_sign": {"agree": 25, "disagree": 0, "too_close_to_tell": 2}, "on_each_pair's_order": {"agree": 324, "disagree": 3, "too_close_to_tell": 24}, "mean_difference": -0.147, "mean_absolute_difference_as_percent_of_the_mean_size": 11.4, "mean_absolute_difference_in_changes_between_members_as_percent_of_their_mean_size": 10.3}, "rev-vdW-DF2 against HSE06": {"on_each_member's_sign": {"agree": 25, "disagree": 1, "too_close_to_tell": 1}, "on_each_pair's_order": {"agree": 303, "disagree": 13, "too_close_to_tell": 35}, "mean_difference": -0.206, "mean_absolute_difference_as_percent_of_the_mean_size": 17.9, "mean_absolute_difference_in_changes_between_members_as_percent_of_their_mean_size": 18.2}}}, {"quantity": "the (+1/0) level, in eV above the middle of each method's own gap", "methods_and_checks": ["Plane-wave DFT, of single defects or pairs in free-standing monolayers, in cells of 72 to 252 sites at Γ, with no spin–orbit coupling. Each charge's lowest shape and spin was searched for, and charged cells are corrected to a lone defect. HSE06, r²SCAN+rVV10 and rev-vdW-DF2 are relaxed on their own lattices. The screened hybrid, whose exact exchange follows the sheet's screening, is a single point on HSE06's structure. X_Y is X on a site of Y, v a vacancy, ad an adatom and i an interstitial. The levels missed their lab check, by about 15% of the gap against 12 that were measured on substrates, and ordered those no better than chance. HSE06's type of doping was right in 24 of 26 cases. No formation energy was checked against a measurement."], "members": [{"member": "Al_Mo in MoS₂", "note": "HSE06's gap is 2.22 eV.", "HSE06": -1.07, "screened hybrid": -1.04, "r²SCAN+rVV10": -1.02, "rev-vdW-DF2": -0.94}, {"member": "Al_W in WS₂", "note": "HSE06's gap is 2.36 eV.", "HSE06": -1.12, "screened hybrid": -1.09, "r²SCAN+rVV10": -1.04, "rev-vdW-DF2": -0.99}, {"member": "Al_W in WSe₂", "note": "HSE06's gap is 2.08 eV.", "HSE06": -1.05, "screened hybrid": -1.01, "r²SCAN+rVV10": -0.97, "rev-vdW-DF2": -0.9}, {"member": "Al_Mo in MoSe₂", "note": "HSE06's gap is 1.98 eV.", "HSE06": -1.03, "screened hybrid": -0.99, "r²SCAN+rVV10": -0.94}, {"member": "Al_Mo in MoTe₂", "note": "HSE06's gap is 1.57 eV.", "HSE06": -0.78, "screened hybrid": -0.77, "r²SCAN+rVV10": -0.74, "rev-vdW-DF2": -0.72}, {"member": "Al_B in h-BN", "note": "No such level was found in or near the gap."}, {"member": "Al_In in InSe", "note": "HSE06's gap is 2.27 eV. In HSE06 and the screened hybrid the perfect sheet's own level for trapped holes is deeper than this one or within 0.2 eV of it, so in this step the defect holds them little better, if at all.", "HSE06": -1.29, "screened hybrid": -1.29, "r²SCAN+rVV10": -1.29, "rev-vdW-DF2": -1.0}, {"member": "Al_Hf in HfS₂", "note": "HSE06's gap is 2.18 eV. The defect overlaps its images, so this value depends on the cell's size. In r²SCAN+rVV10 it moves by +0.12 eV from Γ to the zone's boundary. In r²SCAN+rVV10, rev-vdW-DF2 and r²SCAN+rVV10 with spin–orbit coupling a carrier spreads over the cell, unlike in HSE06. At the charge 0, r²SCAN+rVV10 has another shape or spin than HSE06, and rev-vdW-DF2 starts from that. In HSE06 the charge 0 is never the lowest (negative U).", "HSE06": -0.48, "screened hybrid": -0.62, "r²SCAN+rVV10": -1.02, "rev-vdW-DF2": -1.08}, {"member": "Al_Zr in ZrS₂", "note": "HSE06's gap is 2.05 eV. The defect overlaps its images, so this value depends on the cell's size. In r²SCAN+rVV10 it moves by +0.12 eV from Γ to the zone's boundary. In r²SCAN+rVV10, rev-vdW-DF2 and r²SCAN+rVV10 with spin–orbit coupling a carrier spreads over the cell, unlike in HSE06. At the charge 0, r²SCAN+rVV10 has another shape or spin than HSE06, and rev-vdW-DF2 starts from that. In HSE06 the charge 0 is never the lowest (negative U).", "HSE06": -0.11, "screened hybrid": -0.26, "r²SCAN+rVV10": -0.47, "rev-vdW-DF2": -0.61}, {"member": "Al_Hf in HfSe₂", "note": "HSE06's gap is 1.36 eV. A carrier spreads over the cell at one of the two charges, so this value depends on the cell's size. In r²SCAN+rVV10 it moves by +0.11 eV from Γ to the zone's boundary. At the charge +1 the carrier is lower when spread over the cell in HSE06 and r²SCAN+rVV10, where a higher state that holds it is counted.", "HSE06": -0.92, "screened hybrid": -1.09, "r²SCAN+rVV10": -1.32}, {"member": "Al_Zr in ZrSe₂", "note": "HSE06's gap is 1.21 eV. A carrier spreads over the cell at one of the two charges, so this value depends on the cell's size. In r²SCAN+rVV10 it moves by +0.10 eV from Γ to the zone's boundary.", "HSE06": -0.53, "screened hybrid": -0.72, "r²SCAN+rVV10": -0.87, "rev-vdW-DF2": -0.92}, {"member": "Al_Pt in PtSe₂", "note": "No such level was found in or near the gap."}, {"member": "Al_Pt in PtS₂", "note": "HSE06's gap is 2.69 eV. In HSE06 the perfect sheet's own level for trapped holes is deeper than this one or within 0.2 eV of it, so in this step the defect holds them little better, if at all. At the charge +1, r²SCAN+rVV10 has another shape or spin than HSE06, and rev-vdW-DF2 starts from that.", "HSE06": -1.54, "screened hybrid": -1.49, "r²SCAN+rVV10": -1.39, "rev-vdW-DF2": -1.23}, {"member": "Al_Sn in SnS₂", "note": "HSE06's gap is 2.52 eV. In rev-vdW-DF2 a carrier spreads over the cell, unlike in HSE06. In HSE06 the charge 0 is never the lowest (negative U).", "HSE06": 0.07, "screened hybrid": -0.09, "r²SCAN+rVV10": -0.2, "rev-vdW-DF2": -0.08}, {"member": "Al_Sn in SnSe₂", "note": "HSE06's gap is 1.52 eV. In r²SCAN+rVV10, rev-vdW-DF2 and r²SCAN+rVV10 with spin–orbit coupling a carrier spreads over the cell, unlike in HSE06. In HSE06 the charge 0 is never the lowest (negative U).", "HSE06": 0.25, "screened hybrid": 0.11, "r²SCAN+rVV10": -0.17, "rev-vdW-DF2": -0.07}, {"member": "Al_Pd in PdSe₂", "note": "HSE06's gap is 2.21 eV. At the charge 0, r²SCAN+rVV10 has another shape or spin than HSE06, and rev-vdW-DF2 starts from that.", "HSE06": 0.03, "screened hybrid": -0.07, "r²SCAN+rVV10": -0.13, "rev-vdW-DF2": -0.11}, {"member": "Al_Ga in GaS", "note": "HSE06's gap is 3.24 eV. In HSE06 and the screened hybrid the perfect sheet's own level for trapped holes is deeper than this one or within 0.2 eV of it, so in this step the defect holds them little better, if at all.", "HSE06": -1.79, "screened hybrid": -1.78, "r²SCAN+rVV10": -1.75}, {"member": "Al_Ga in GaTe", "note": "HSE06's gap is 2.17 eV. In HSE06 and the screened hybrid the perfect sheet's own level for trapped holes is deeper than this one or within 0.2 eV of it, so in this step the defect holds them little better, if at all.", "HSE06": -1.38, "screened hybrid": -1.36}, {"member": "Al_Si in MoSi₂N₄", "note": "No such level was found in or near the gap."}, {"member": "Al_Si in WSi₂N₄", "note": "No such level was found in or near the gap."}, {"member": "Al_Sn in SnO", "note": "HSE06's gap is 3.99 eV. At the charge +1, r²SCAN+rVV10 has another shape or spin than HSE06, and rev-vdW-DF2 starts from that.", "HSE06": 0.61, "screened hybrid": 0.67, "r²SCAN+rVV10": 0.41, "rev-vdW-DF2": 0.46}, {"member": "Al_Sn in SnS", "note": "HSE06's gap is 2.23 eV.", "HSE06": 0.35, "screened hybrid": 0.27, "r²SCAN+rVV10": 0.25, "rev-vdW-DF2": 0.41}, {"member": "Al_Sn in SnSe", "note": "HSE06's gap is 1.60 eV.", "HSE06": 0.26, "screened hybrid": 0.18, "r²SCAN+rVV10": 0.15, "rev-vdW-DF2": 0.27}, {"member": "Al_Ge in GeS", "note": "HSE06's gap is 2.46 eV.", "HSE06": -0.23, "screened hybrid": -0.36, "r²SCAN+rVV10": -0.35, "rev-vdW-DF2": -0.07}, {"member": "Al_Ge in GeSe", "note": "HSE06's gap is 1.91 eV.", "HSE06": -0.28, "screened hybrid": -0.4, "r²SCAN+rVV10": -0.41, "rev-vdW-DF2": -0.07}, {"member": "Al_Mo in MoSSe", "note": "HSE06's gap is 2.10 eV.", "HSE06": -1.01, "screened hybrid": -0.97, "r²SCAN+rVV10": -0.94, "rev-vdW-DF2": -0.85}, {"member": "Al_W in WTe₂", "note": "HSE06's gap is 1.53 eV.", "HSE06": -0.76, "screened hybrid": -0.72, "r²SCAN+rVV10": -0.68, "rev-vdW-DF2": -0.6}]}, {"quantity": "the (0/-1) level, in eV above the middle of each method's own gap", "methods_and_checks": ["Plane-wave DFT, of single defects or pairs in free-standing monolayers, in cells of 72 to 252 sites at Γ, with no spin–orbit coupling. Each charge's lowest shape and spin was searched for, and charged cells are corrected to a lone defect. HSE06, r²SCAN+rVV10 and rev-vdW-DF2 are relaxed on their own lattices. The screened hybrid, whose exact exchange follows the sheet's screening, is a single point on HSE06's structure. X_Y is X on a site of Y, v a vacancy, ad an adatom and i an interstitial. The levels missed their lab check, by about 15% of the gap against 12 that were measured on substrates, and ordered those no better than chance. HSE06's type of doping was right in 24 of 26 cases. No formation energy was checked against a measurement."], "members": [{"member": "Al_Mo in MoS₂", "note": "HSE06's gap is 2.22 eV. At the charge -1, r²SCAN+rVV10 has another shape or spin than HSE06, and rev-vdW-DF2 starts from that.", "HSE06": 0.15, "screened hybrid": 0.17, "r²SCAN+rVV10": 0.15, "rev-vdW-DF2": 0.08}, {"member": "Al_W in WS₂", "note": "HSE06's gap is 2.36 eV. At the charge -1, r²SCAN+rVV10 has another shape or spin than HSE06, and rev-vdW-DF2 starts from that.", "HSE06": 0.08, "screened hybrid": 0.09, "r²SCAN+rVV10": 0.09, "rev-vdW-DF2": 0.02}, {"member": "Al_W in WSe₂", "note": "HSE06's gap is 2.08 eV.", "HSE06": 0.07, "screened hybrid": 0.09, "r²SCAN+rVV10": 0.1, "rev-vdW-DF2": 0.05}, {"member": "Al_Mo in MoSe₂", "note": "HSE06's gap is 1.98 eV.", "HSE06": 0.13, "screened hybrid": 0.16, "r²SCAN+rVV10": 0.15, "rev-vdW-DF2": 0.08}, {"member": "Al_Mo in MoTe₂", "note": "HSE06's gap is 1.57 eV. At the charge -1, r²SCAN+rVV10 has another shape or spin than HSE06, and rev-vdW-DF2 starts from that.", "HSE06": 0.08, "screened hybrid": 0.14, "r²SCAN+rVV10": 0.12, "rev-vdW-DF2": 0.05}, {"member": "Al_B in h-BN", "note": "HSE06's gap is 5.67 eV.", "HSE06": 1.86, "screened hybrid": 2.04, "r²SCAN+rVV10": 1.46, "rev-vdW-DF2": 1.63}, {"member": "Al_In in InSe", "note": "No such level was found in or near the gap."}, {"member": "Al_Hf in HfS₂", "note": "HSE06's gap is 2.18 eV. The defect overlaps its images, so this value depends on the cell's size. In r²SCAN+rVV10 it moves by -0.19 eV from Γ to the zone's boundary. In r²SCAN+rVV10, rev-vdW-DF2 and r²SCAN+rVV10 with spin–orbit coupling a carrier spreads over the cell, unlike in HSE06. At the charge 0, r²SCAN+rVV10 has another shape or spin than HSE06, and rev-vdW-DF2 starts from that. In HSE06 the charge 0 is never the lowest (negative U).", "HSE06": -0.81, "screened hybrid": -0.85, "r²SCAN+rVV10": -0.59, "rev-vdW-DF2": -0.39}, {"member": "Al_Zr in ZrS₂", "note": "HSE06's gap is 2.05 eV. The defect overlaps its images, so this value depends on the cell's size. In r²SCAN+rVV10 it moves by -0.18 eV from Γ to the zone's boundary. In r²SCAN+rVV10, rev-vdW-DF2 and r²SCAN+rVV10 with spin–orbit coupling a carrier spreads over the cell, unlike in HSE06. At the charge 0, r²SCAN+rVV10 has another shape or spin than HSE06, and rev-vdW-DF2 starts from that. In HSE06 the charge 0 is never the lowest (negative U).", "HSE06": -0.66, "screened hybrid": -0.71, "r²SCAN+rVV10": -0.57, "rev-vdW-DF2": -0.37}, {"member": "Al_Hf in HfSe₂", "note": "HSE06's gap is 1.36 eV. A carrier spreads over the cell, so this is a shallow, band-like level whose depth is mostly set by the cell's size, above all in the screened hybrid. In r²SCAN+rVV10 it moves by -0.22 eV from Γ to the zone's boundary.", "HSE06": -0.47, "screened hybrid": -0.49, "r²SCAN+rVV10": -0.29, "rev-vdW-DF2": -0.1}, {"member": "Al_Zr in ZrSe₂", "note": "HSE06's gap is 1.21 eV. A carrier spreads over the cell, so this is a shallow, band-like level whose depth is mostly set by the cell's size, above all in the screened hybrid. In r²SCAN+rVV10 it moves by -0.22 eV from Γ to the zone's boundary.", "HSE06": -0.42, "screened hybrid": -0.41, "r²SCAN+rVV10": -0.26, "rev-vdW-DF2": -0.08}, {"member": "Al_Pt in PtSe₂", "note": "HSE06's gap is 1.98 eV.", "HSE06": -0.51, "screened hybrid": -0.42, "r²SCAN+rVV10": -0.34, "rev-vdW-DF2": -0.22}, {"member": "Al_Pt in PtS₂", "note": "HSE06's gap is 2.69 eV.", "HSE06": -0.6, "screened hybrid": -0.56, "r²SCAN+rVV10": -0.5, "rev-vdW-DF2": -0.39}, {"member": "Al_Sn in SnS₂", "note": "HSE06's gap is 2.52 eV. In rev-vdW-DF2 a carrier spreads over the cell, unlike in HSE06. In HSE06 the charge 0 is never the lowest (negative U).", "HSE06": -0.5, "screened hybrid": -0.51, "r²SCAN+rVV10": -0.53, "rev-vdW-DF2": -0.35}, {"member": "Al_Sn in SnSe₂", "note": "HSE06's gap is 1.52 eV. In r²SCAN+rVV10, rev-vdW-DF2 and r²SCAN+rVV10 with spin–orbit coupling a carrier spreads over the cell, unlike in HSE06. In HSE06 the charge 0 is never the lowest (negative U).", "HSE06": -0.37, "screened hybrid": -0.39, "r²SCAN+rVV10": -0.22, "rev-vdW-DF2": -0.03}, {"member": "Al_Pd in PdSe₂", "note": "HSE06's gap is 2.21 eV. At the charge 0, r²SCAN+rVV10 has another shape or spin than HSE06, and rev-vdW-DF2 starts from that.", "HSE06": 0.17, "screened hybrid": 0.15, "r²SCAN+rVV10": 0.02, "rev-vdW-DF2": 0.05}, {"member": "Al_Ga in GaS", "note": "HSE06's gap is 3.24 eV.", "HSE06": 1.94, "screened hybrid": 2.02}, {"member": "Al_Ga in GaTe", "note": "No such level was found in or near the gap."}, {"member": "Al_Si in MoSi₂N₄", "note": "HSE06's gap is 2.28 eV. A carrier spreads over the cell, so this is a shallow, band-like level whose depth is mostly set by the cell's size, above all in the screened hybrid. In r²SCAN+rVV10 it moves by -0.11 eV from Γ to the zone's boundary.", "HSE06": -0.69, "screened hybrid": -0.66, "r²SCAN+rVV10": -0.57, "rev-vdW-DF2": -0.51}, {"member": "Al_Si in WSi₂N₄", "note": "HSE06's gap is 2.64 eV. A carrier spreads over the cell, so this is a shallow, band-like level whose depth is mostly set by the cell's size, above all in the screened hybrid. In r²SCAN+rVV10 it moves by -0.13 eV from Γ to the zone's boundary.", "screened hybrid": -0.81, "r²SCAN+rVV10": -0.73, "rev-vdW-DF2": -0.65}, {"member": "Al_Sn in SnO", "note": "HSE06's gap is 3.99 eV. At the charge -1, r²SCAN+rVV10 has another shape or spin than HSE06, and rev-vdW-DF2 starts from that. At the charge -1 the same atoms were 0.2 eV lower as another defect, in HSE06, which isn't counted.", "HSE06": 0.77, "screened hybrid": 0.88, "r²SCAN+rVV10": 0.94, "rev-vdW-DF2": 0.88}, {"member": "Al_Sn in SnS", "note": "HSE06's gap is 2.23 eV.", "HSE06": 0.58, "screened hybrid": 0.57, "r²SCAN+rVV10": 0.52, "rev-vdW-DF2": 0.5}, {"member": "Al_Sn in SnSe", "note": "HSE06's gap is 1.60 eV. At the charge -1 the same atoms were 0.3 eV lower as another defect, in HSE06, which isn't counted.", "HSE06": 0.37, "screened hybrid": 0.36, "r²SCAN+rVV10": 0.37, "rev-vdW-DF2": 0.35}, {"member": "Al_Ge in GeS", "note": "HSE06's gap is 2.46 eV.", "HSE06": 0.52, "screened hybrid": 0.52, "r²SCAN+rVV10": 0.5, "rev-vdW-DF2": 0.48}, {"member": "Al_Ge in GeSe", "note": "HSE06's gap is 1.91 eV.", "HSE06": 0.28, "screened hybrid": 0.27, "r²SCAN+rVV10": 0.3, "rev-vdW-DF2": 0.24}, {"member": "Al_Mo in MoSSe", "note": "HSE06's gap is 2.10 eV.", "HSE06": 0.17, "screened hybrid": 0.2, "r²SCAN+rVV10": 0.18, "rev-vdW-DF2": 0.12}, {"member": "Al_W in WTe₂", "note": "HSE06's gap is 1.53 eV.", "HSE06": 0.09, "screened hybrid": 0.08, "r²SCAN+rVV10": 0.08, "rev-vdW-DF2": 0.05}]}]}